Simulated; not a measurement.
{"formula": "RbCeCuSe3", "space_group": "Cmcm", "property": "band gap", "method": {"name": "HSE06, without phonons or spin–orbit coupling, but for the values that name the coupling", "program": "dft", "known_error": "In our three tests on gaps that end in an empty f level, HSE06 without spin–orbit coupling lay 0 to 1.1 eV above the measured optical gap."}, "notes": ["HSE06's band edges were sought on its k-mesh, at points where the ground state's bands lie at or near their edges, and where its own levels pointed to a narrower gap. So a place that symmetry doesn't fix is usually taken from those bands, and is only rough.", "Coordinates of k are in the reciprocal axes of the conventional cell.", "The remaining notes are on the crystal's structure and ground state.", "r²SCAN leaves the 4f electron of trivalent Ce at the Fermi level, which can make an insulator a metal. A partly filled 4f shell has several states in r²SCAN, and a calculation can end in one that is up to 0.1 eV per atom above the lowest."], "caution": "The crystal's structure or ground state is in some doubt; see the notes after the results.", "structure": {"cell": {"a": 4.15, "b": 14.789, "c": 10.767}, "sites": [["Rb", "4c", 0, 0.2571, 0.25], ["Ce", "4a", 0, 0, 0], ["Cu", "4c", 0, 0.5346, 0.25], ["Se", "4c", 0, 0.9398, 0.25], ["Se", "8f", 0, 0.3752, 0.5626]], "relaxed_in": "r²SCAN+rVV10", "starting_structure": "a calculated one from the Alexandria database"}, "values": {"band_gap_eV": 1.64, "gap_type": "indirect", "valence_top_at": "Γ", "conduction_bottom_at": "near k = (0.44, 0, 0)", "least_direct_gap_eV": 1.8, "least_direct_gap_at": "Γ", "band_gap_with_spin_orbit_eV": 1.56}, "ground_state": {"method": "r²SCAN+rVV10", "program": "dft", "energy_above_hull_meV_per_atom": 0, "band_gap_eV": 0.8, "magnetic_order": "none"}, "notes_on_the_results": {"notes": ["The gap with spin–orbit coupling is HSE06's, less the 0.08 eV that the coupling takes from the gap in r²SCAN on this structure.", "The remaining notes are on the crystal's structure and ground state.", "Its Ce comes out tetravalent, with no moment, which is doubtful in a compound without N, O, F or Cl: in our tests Ce was trivalent in all 30 such compounds that had a gap and a measured structure, though most of their formulas ask for that. So the real crystal, if it exists, may have moments on Ce, and then a narrower gap or none, whatever the method's usual error."]}, "run_times": {"this_property": ["HSE06 single point with band energies (12 atoms, 81 k-points, bands at 6 k-points): 4.9 min on 16 vCPUs (AMD EPYC).", "r²SCAN single point, 2 runs (12 atoms): 12 s (48 k-points) and 17 s (120 k-points) on 4 vCPUs (Intel Xeon 6975P-C).", "r²SCAN single point with band energies, 2 runs (12 atoms, 96 k-points): 19 s (bands at 8 k-points) and 65 s (bands at 99 k-points) on 4 vCPUs (Intel Xeon 6975P-C).", "r²SCAN+SOC single point with band energies (12 atoms, 81 k-points, with a search for the band edges over many further k-points): 16 s on 16 vCPUs (Intel Xeon).", "Together these used 90 vCPU-minutes.", "Of these, the runs added for a study of the band edges with spin–orbit coupling (methods run: r²SCAN, r²SCAN+SOC) used 12 vCPU-minutes.", "A calculation may also rest on runs that weren't added for it."]}}